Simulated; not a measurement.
{"series": "Core levels of the products of the adsorption of the methylaluminium chlorides on bare CoSi₂(111), ending in a Si–Co–Si trilayer", "what_changes": "the number of Cl", "about": "These values are gathered from the members' own records, and the series may have further members that aren't given here. A pair of members is compared in the methods that have both. The methods disagree on it if two put it in opposite orders, each by more than any stated margin, and it's otherwise too close to tell if one is within that margin. Signs are counted likewise. A percentage is null where the mean size is within the margin. Agreement between methods doesn't show that they're right.", "quantities": [{"quantity": "Al 2p3/2 binding energy from the Fermi level, in eV", "methods_and_checks": ["Plane-wave PAW DFT in VASP 6.6.1, as the difference of total energies with and without a core hole, corrected on a surface for the hole's periodic images. Each functional takes the same structure, which r²SCAN+rVV10 in our DFT code relaxed, mostly from a learned potential's proposal. Each element's binding energies are tied to one measured line, so the functionals' agreement on their size shows little, and it's their changes between members that test them. The runs have a frozen core, and on our test molecules r²SCAN's 2p shifts of Al, Si, P and S were on average 6 to 7% larger than all-electron PySCF's, by up to 0.6 eV, and some metals' were off by as large a share or more. A small shift whose initial- and final-state parts nearly cancel can be off by a larger one. A member with unlike atoms of an element gives the sort that its note names. Unless the quantity names an element, that atom can be of another element from one member to the next, as the one that binds comes first. Outside metals each face has its own zero, its vacuum level, so a change of binding energy between faces includes that of their potentials, and spectra wouldn't show it as it stands. Members can differ in their site and coverage, and their own records have the known errors."], "members": [{"member": "AlMe3", "note": "2p3/2 of Al in CH3Al, bonded to C, and to 3 Si and 3 Co of the surface; its sort is unchecked against measurements", "r²SCAN": 72.6, "RPBE": 72.65, "PBEsol": 72.66}, {"member": "AlMe2Cl", "note": "2p3/2 of Al in CH3AlCl, bonded to C and Cl, and to Co and 2 Si of the surface; its sort is unchecked against measurements", "r²SCAN": 73.16, "RPBE": 73.18, "PBEsol": 73.17}, {"member": "AlMeCl2", "note": "2p3/2 of Al in AlCl2, bonded to 2 Cl, and to Co of the surface; its sort is unchecked against measurements", "r²SCAN": 73.54, "RPBE": 73.52, "PBEsol": 73.5}], "agreement": {"margin": 0.1, "all methods": {"on_each_member's_sign": {"agree": 3, "disagree": 0}, "on_each_pair's_order": {"agree": 3, "disagree": 0}}, "RPBE against r²SCAN": {"on_each_member's_sign": {"agree": 3, "disagree": 0}, "on_each_pair's_order": {"agree": 3, "disagree": 0}, "mean_difference": 0.0167, "mean_absolute_difference_as_percent_of_the_mean_size": 0.0, "mean_absolute_difference_in_changes_between_members_as_percent_of_their_mean_size": 7.4}, "PBEsol against r²SCAN": {"on_each_member's_sign": {"agree": 3, "disagree": 0}, "on_each_pair's_order": {"agree": 3, "disagree": 0}, "mean_difference": 0.01, "mean_absolute_difference_as_percent_of_the_mean_size": 0.1, "mean_absolute_difference_in_changes_between_members_as_percent_of_their_mean_size": 10.6}}}, {"quantity": "shift of the named atom's line from the free molecule's, in eV", "methods_and_checks": ["Plane-wave PAW DFT in VASP 6.6.1, as the difference of total energies with and without a core hole, corrected on a surface for the hole's periodic images. Each functional takes the same structure, which r²SCAN+rVV10 in our DFT code relaxed, mostly from a learned potential's proposal. Each element's binding energies are tied to one measured line, so the functionals' agreement on their size shows little, and it's their changes between members that test them. The runs have a frozen core, and on our test molecules r²SCAN's 2p shifts of Al, Si, P and S were on average 6 to 7% larger than all-electron PySCF's, by up to 0.6 eV, and some metals' were off by as large a share or more. A small shift whose initial- and final-state parts nearly cancel can be off by a larger one. A member with unlike atoms of an element gives the sort that its note names. Unless the quantity names an element, that atom can be of another element from one member to the next, as the one that binds comes first. Outside metals each face has its own zero, its vacuum level, so a change of binding energy between faces includes that of their potentials, and spectra wouldn't show it as it stands. Members can differ in their site and coverage, and their own records have the known errors."], "members": [{"member": "AlMe3", "note": "2p3/2 of Al in CH3Al, bonded to C, and to 3 Si and 3 Co of the surface; counted from free AlMe3's Al bonded to 3 C; its sort is unchecked against measurements", "r²SCAN": -1.45, "RPBE": -1.57, "PBEsol": -1.45}, {"member": "AlMe2Cl", "note": "2p3/2 of Al in CH3AlCl, bonded to C and Cl, and to Co and 2 Si of the surface; counted from free AlMe2Cl's Al bonded to 2 C and Cl; its sort is unchecked against measurements", "r²SCAN": -2.01, "RPBE": -2.1, "PBEsol": -2.0}, {"member": "AlMeCl2", "note": "2p3/2 of Al in AlCl2, bonded to 2 Cl, and to Co of the surface; counted from free AlMeCl2's Al bonded to C and 2 Cl; its sort is unchecked against measurements", "r²SCAN": -2.71, "RPBE": -2.78, "PBEsol": -2.68}], "agreement": {"margin": 0.1, "all methods": {"on_each_member's_sign": {"agree": 3, "disagree": 0}, "on_each_pair's_order": {"agree": 3, "disagree": 0}}, "RPBE against r²SCAN": {"on_each_member's_sign": {"agree": 3, "disagree": 0}, "on_each_pair's_order": {"agree": 3, "disagree": 0}, "mean_difference": -0.0933, "mean_absolute_difference_as_percent_of_the_mean_size": 4.5, "mean_absolute_difference_in_changes_between_members_as_percent_of_their_mean_size": 4.0}, "PBEsol against r²SCAN": {"on_each_member's_sign": {"agree": 3, "disagree": 0}, "on_each_pair's_order": {"agree": 3, "disagree": 0}, "mean_difference": 0.0133, "mean_absolute_difference_as_percent_of_the_mean_size": 0.6, "mean_absolute_difference_in_changes_between_members_as_percent_of_their_mean_size": 2.4}}}, {"quantity": "C 1s binding energy from the Fermi level, in eV", "methods_and_checks": ["Plane-wave PAW DFT in VASP 6.6.1, as the difference of total energies with and without a core hole, corrected on a surface for the hole's periodic images. Each functional takes the same structure, which r²SCAN+rVV10 in our DFT code relaxed, mostly from a learned potential's proposal. Each element's binding energies are tied to one measured line, so the functionals' agreement on their size shows little, and it's their changes between members that test them. The runs have a frozen core, and on our test molecules r²SCAN's 2p shifts of Al, Si, P and S were on average 6 to 7% larger than all-electron PySCF's, by up to 0.6 eV, and some metals' were off by as large a share or more. A small shift whose initial- and final-state parts nearly cancel can be off by a larger one. A member with unlike atoms of an element gives the sort that its note names. Unless the quantity names an element, that atom can be of another element from one member to the next, as the one that binds comes first. Outside metals each face has its own zero, its vacuum level, so a change of binding energy between faces includes that of their potentials, and spectra wouldn't show it as it stands. Members can differ in their site and coverage, and their own records have the known errors."], "members": [{"member": "AlMe3", "note": "1s of C in CH3, bonded to 3 H, and to Si of the surface; its sort is unchecked against measurements", "r²SCAN": 283.34, "RPBE": 283.42, "PBEsol": 283.45}, {"member": "AlMe2Cl", "note": "1s of C in CH3, bonded to 3 H, and to Si of the surface; its sort is unchecked against measurements", "r²SCAN": 283.21, "RPBE": 283.3, "PBEsol": 283.33}, {"member": "AlMeCl2", "note": "1s of C in CH3, bonded to 3 H, and to Si of the surface; its sort is unchecked against measurements", "r²SCAN": 282.97, "RPBE": 283.08, "PBEsol": 283.11}], "agreement": {"margin": 0.1, "all methods": {"on_each_member's_sign": {"agree": 3, "disagree": 0}, "on_each_pair's_order": {"agree": 3, "disagree": 0}}, "RPBE against r²SCAN": {"on_each_member's_sign": {"agree": 3, "disagree": 0}, "on_each_pair's_order": {"agree": 3, "disagree": 0}, "mean_difference": 0.0933, "mean_absolute_difference_as_percent_of_the_mean_size": 0.0, "mean_absolute_difference_in_changes_between_members_as_percent_of_their_mean_size": 8.1}, "PBEsol against r²SCAN": {"on_each_member's_sign": {"agree": 3, "disagree": 0}, "on_each_pair's_order": {"agree": 3, "disagree": 0}, "mean_difference": 0.123, "mean_absolute_difference_as_percent_of_the_mean_size": 0.0, "mean_absolute_difference_in_changes_between_members_as_percent_of_their_mean_size": 8.1}}}, {"quantity": "shift from the substrate's own line, of a surface atom that the species has changed, in eV", "methods_and_checks": ["Plane-wave PAW DFT in VASP 6.6.1, as the difference of total energies with and without a core hole, corrected on a surface for the hole's periodic images. Each functional takes the same structure, which r²SCAN+rVV10 in our DFT code relaxed, mostly from a learned potential's proposal. Each element's binding energies are tied to one measured line, so the functionals' agreement on their size shows little, and it's their changes between members that test them. The runs have a frozen core, and on our test molecules r²SCAN's 2p shifts of Al, Si, P and S were on average 6 to 7% larger than all-electron PySCF's, by up to 0.6 eV, and some metals' were off by as large a share or more. A small shift whose initial- and final-state parts nearly cancel can be off by a larger one. A member with unlike atoms of an element gives the sort that its note names. Unless the quantity names an element, that atom can be of another element from one member to the next, as the one that binds comes first. Outside metals each face has its own zero, its vacuum level, so a change of binding energy between faces includes that of their potentials, and spectra wouldn't show it as it stands. Members can differ in their site and coverage, and their own records have the known errors."], "members": [{"member": "AlMe3", "note": "2p3/2 of surface Co bonded to 7 Si, and to Al of the species; its sort is unchecked against measurements", "r²SCAN": -0.32, "RPBE": -0.32, "PBEsol": -0.31}, {"member": "AlMe2Cl", "note": "2p3/2 of surface Co bonded to 7 Si, and to Al of the species; its sort is unchecked against measurements", "r²SCAN": -0.02, "RPBE": -0.04, "PBEsol": -0.03}, {"member": "AlMeCl2", "note": "2p3/2 of surface Co bonded to 7 Si, and to Al of the species; its sort is unchecked against measurements", "r²SCAN": -0.05, "RPBE": -0.07, "PBEsol": -0.06}], "agreement": {"margin": 0.1, "all methods": {"on_each_member's_sign": {"agree": 1, "disagree": 0, "too_close_to_tell": 2}, "on_each_pair's_order": {"agree": 2, "disagree": 0, "too_close_to_tell": 1}}, "RPBE against r²SCAN": {"on_each_member's_sign": {"agree": 1, "disagree": 0, "too_close_to_tell": 2}, "on_each_pair's_order": {"agree": 2, "disagree": 0, "too_close_to_tell": 1}, "mean_difference": -0.0133, "mean_absolute_difference_as_percent_of_the_mean_size": 10.3, "mean_absolute_difference_in_changes_between_members_as_percent_of_their_mean_size": 6.7}, "PBEsol against r²SCAN": {"on_each_member's_sign": {"agree": 1, "disagree": 0, "too_close_to_tell": 2}, "on_each_pair's_order": {"agree": 2, "disagree": 0, "too_close_to_tell": 1}, "mean_difference": -0.00333, "mean_absolute_difference_as_percent_of_the_mean_size": 7.7, "mean_absolute_difference_in_changes_between_members_as_percent_of_their_mean_size": 6.7}}}, {"quantity": "Cl 2p3/2 binding energy from the Fermi level, in eV", "methods_and_checks": ["Plane-wave PAW DFT in VASP 6.6.1, as the difference of total energies with and without a core hole, corrected on a surface for the hole's periodic images. Each functional takes the same structure, which r²SCAN+rVV10 in our DFT code relaxed, mostly from a learned potential's proposal. Each element's binding energies are tied to one measured line, so the functionals' agreement on their size shows little, and it's their changes between members that test them. The runs have a frozen core, and on our test molecules r²SCAN's 2p shifts of Al, Si, P and S were on average 6 to 7% larger than all-electron PySCF's, by up to 0.6 eV, and some metals' were off by as large a share or more. A small shift whose initial- and final-state parts nearly cancel can be off by a larger one. A member with unlike atoms of an element gives the sort that its note names. Unless the quantity names an element, that atom can be of another element from one member to the next, as the one that binds comes first. Outside metals each face has its own zero, its vacuum level, so a change of binding energy between faces includes that of their potentials, and spectra wouldn't show it as it stands. Members can differ in their site and coverage, and their own records have the known errors."], "members": [{"member": "AlMe2Cl", "note": "2p3/2 of Cl in CH3AlCl, bonded to Al, and to Si of the surface; its sort is unchecked against measurements", "r²SCAN": 199.07, "RPBE": 199.08, "PBEsol": 199.12}, {"member": "AlMeCl2", "note": "2p3/2 of Cl in AlCl2, bonded to Al; its sort is unchecked against measurements", "r²SCAN": 198.24, "RPBE": 198.31, "PBEsol": 198.35}], "agreement": {"margin": 0.1, "all methods": {"on_each_member's_sign": {"agree": 2, "disagree": 0}, "on_each_pair's_order": {"agree": 1, "disagree": 0}}, "RPBE against r²SCAN": {"on_each_member's_sign": {"agree": 2, "disagree": 0}, "on_each_pair's_order": {"agree": 1, "disagree": 0}, "mean_difference": 0.04, "mean_absolute_difference_as_percent_of_the_mean_size": 0.0, "mean_absolute_difference_in_changes_between_members_as_percent_of_their_mean_size": 7.2}, "PBEsol against r²SCAN": {"on_each_member's_sign": {"agree": 2, "disagree": 0}, "on_each_pair's_order": {"agree": 1, "disagree": 0}, "mean_difference": 0.08, "mean_absolute_difference_as_percent_of_the_mean_size": 0.0, "mean_absolute_difference_in_changes_between_members_as_percent_of_their_mean_size": 7.2}}}]}